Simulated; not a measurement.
{"formula": "Sr2NpZrO6", "space_group": "C2/m", "property": "magnetic ground state among collinear orders", "method": {"name": "r²SCAN+U (U = 1 eV on Np)", "program": "dft", "known_error": "Our tests don't give its error for the magnetic order of a compound of Np or Pu, and it can choose the wrong order, or give one to a crystal that really has none."}, "notes": ["The moments are spins alone, and a site's is that within a sphere whose radius is about 0.4 of its atom's shortest bond.", "The values with spin–orbit coupling rest on a further run, with no atom moved and the spins started along c. All the others leave it out. A small change in an actinide's spin doesn't show that the coupling matters little.", "The moments on neptunium are the spins alone, without the orbital moment, which opposes the spin and is usually as large or larger. The real moments on neptunium, and their order, may be quite different, or they may vanish.", "With spin–orbit coupling a gap in r²SCAN+U is usually too narrow, so it needn't be nearer the real one than the gap without."], "caution": "Some of these results are doubtful; see the notes after them.", "values": {"magnetic_order": "antiferromagnetic", "kind_of_order_is_decided_in_this_method": true, "net_moment_μB_per_formula_unit": 0.0, "site_moments_μB": {"Np": [2.59, -2.59]}, "with_spin_orbit": {"sizes_of_spin_moments_μB": {"Np": 2.46}}, "without_it_on_the_same_k_points": {"sizes_of_spin_moments_μB": {"Np": 2.59}}, "list_of_orders": [{"order": "the ground state's order (spins opposed in all of the Np–Np pairs at 5.93 Å and 1/4 at 5.98 Å)", "energy_meV_per_magnetic_atom": -0.8}, {"order": "spins opposed in none of the Np–Np pairs at 5.93 Å and 3/4 at 5.98 Å", "energy_meV_per_magnetic_atom": -0.7}, {"order": "spins opposed in half of the Np–Np pairs at 5.93 Å and half at 5.98 Å", "energy_meV_per_magnetic_atom": -0.7}, {"order": "spins opposed in half of the Np–Np pairs at 5.93 Å and 3/4 at 5.98 Å", "energy_meV_per_magnetic_atom": -0.2}, {"order": "parallel spins", "energy_meV_per_magnetic_atom": 0}]}, "structure": {"cell": {"a": 10.244, "b": 5.972, "c": 5.982, "beta": 125.05}, "sites": [["Sr", "4i", 0.2485, 0, 0.7308], ["Np", "2a", 0, 0, 0], ["Zr", "2d", 0, 0.5, 0.5], ["O", "4i", 0.2587, 0, 0.158], ["O", "8j", 0.0572, 0.2559, 0.3162]], "relaxed_in": "r²SCAN+U (U = 1 eV on Np)", "starting_structure": "a calculated one from the Open Quantum Materials Database"}, "ground_state": {"method": "r²SCAN+U", "program": "dft", "energy_above_hull_meV_per_atom": 26}, "notes_on_the_results": {"notes": ["By their coarse meshes of k-points, the list's energies can be several meV off.", "The lowest orders that were compared lie within 1 meV per magnetic atom of each other, so in this method the crystal would order only below about 10 K, if at all, unless other pairs of spins couple more strongly.", "Spins are opposed in all of the Np–Np pairs at 5.93 Å and in 1/4 at 5.98 Å.", "This is the lowest state found from seven collinear starts. The list's distances and energies, per Np, are from rougher runs with fewer k-points, on the structure relaxed from parallel spins. With the full k-points, and relaxed only where that promised a gain, this state lies 0.7 meV per Np below parallel spins. Relaxing this order promised next to no gain, so its structure is the one to which the parallel start relaxed. The list leaves out further states, from −0.1 up.", "The electrons with a U may settle in several states, and this is the lowest that a search found in this cell."]}}